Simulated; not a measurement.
{"formula": "CaFeO2", "space_group": "P-42_1m", "property": "piezoelectric response", "method": {"name": "r²SCAN+U (U = 2.5 eV on Fe), from the Berry phases and stresses of strained cells, the Born charges and the vibrations at Γ, at 0 K, with those charges from Berry phases, and with the electronic permittivity in HSE06, in its magnetic order", "program": "dft", "known_error": "In our tests of r²SCAN on three crystals like wurtzite, d₃₃ was 2 to 20% from the measured one, and a soft crystal's coefficients, or those whose electrons' and atoms' parts largely cancel, can be much further off; none of those tests was on a magnet."}, "notes": ["Perturbation theory here doesn't take r²SCAN with spin, so the electronic permittivity, on which k² and g rest in part, is HSE06's. In our tests HSE06's electronic permittivity was 5% below the measured one in MnO, and 7 to 25% below PBEsol+U's in four oxides.", "The coefficients are the independent ones of one domain, in Voigt's notation, with x along a and y in the plane of a and b. e is for a held strain, and d for a free crystal.", "The remaining notes are on the crystal's structure and ground state.", "In our tests on oxides, the gap in r²SCAN with a U missed measured ones by 0.5 eV on average, and was about as often too wide as too narrow.", "r²SCAN+U can choose the wrong magnetic order, or give one to a crystal that really has none."], "caution": "The crystal's structure or ground state is in some doubt; see the notes after the results.", "structure": {"cell": {"a": 5.507, "c": 3.379}, "sites": [["Ca", "2c", 0, 0.5, 0.4164], ["Fe", "2a", 0, 0, 0], ["O", "4e", 0.222, 0.722, 0.8883]], "relaxed_in": "r²SCAN+U (U = 2.5 eV on Fe)", "starting_structure": "a calculated one from the Materials Project"}, "values": {"largest_longitudinal_e_C_per_m2": 0.61, "largest_longitudinal_d_pC_per_N": 9.2, "largest_shear_d_pC_per_N": 20.3, "size_of_hydrostatic_d_pC_per_N": 0.0, "largest_longitudinal_g_mV_m_per_N": 77.1, "largest_thickness_coupling_k2_percent": 1.8, "largest_shear_thickness_coupling_k2_percent": 9.3, "largest_clamped_film_e31f_C_per_m2": 0.83, "largest_harvesting_figure_GPa": 6.0, "e_C_per_m2": {"e14": 0.57, "e36": 0.45}, "d_pC_per_N": {"d14": 20.3, "d36": 7.5}, "elastic_constants_GPa": {"C11": 300, "C12": 79.4, "C13": 72.4, "C33": 106, "C44": 28.1, "C66": 60.5}}, "ground_state": {"method": "r²SCAN+U", "program": "dft", "energy_above_hull_meV_per_atom": 35, "magnetic_order": "antiferromagnetic"}, "notes_on_the_results": {"notes": ["The longitudinal e is largest in size along (x, y, z) = (0.58, 0.58, 0.58), at +0.61 C/m². Of that, −0.31 comes from the electrons with the atoms held, and +0.92 from the atoms' shifts.", "A plate's most nearly longitudinal thickness vibration has a coupling k² of up to 1.8%, with the plate's normal along (x, y, z) = (0.49, 0.49, 0.72). Along it, the static permittivity with the cell held is 12.4, and the stiffness against stretching is 151 GPa. A shear thickness vibration's k² is up to 9.3%, with the normal along the lattice's [110]. Its motion is along (x, y, z) = (0.00, 0.00, 1.00), with an e of 0.57 C/m² in size and a stiffness at zero field of 28.1 GPa. The static permittivity along that normal is 12.8.", "In a film that its substrate holds in the plane, the transverse coefficient e₃₁,f, which is the charge on its faces for a stretch in the plane, is up to 0.83 C/m² in size, with the film's normal along (x, y, z) = (0.35, 0.78, 0.52). With that normal, e₃₁,f is −0.83 C/m² for a stretch along (x, y, z) = (0.82, 0.01, −0.57), against −0.21 for one across that. Of the −0.83, +0.39 comes from the electrons with the atoms held, and −1.22 from the atoms' shifts, to which the vibration at 328 cm⁻¹ (75% O and 17% Fe, by kinetic energy) gives −0.66. The harvesting figure e₃₁,f²/ε is up to 6.0 GPa, with the normal along (x, y, z) = (0.35, 0.77, 0.53), where the film's relative permittivity is 13.0.", "In size, the largest longitudinal d is 9.2 pC/N, along (x, y, z) = (0.58, 0.58, 0.58). The largest voltage coefficient g of a plate with electrodes on its faces, which is d over the free crystal's permittivity, both along its normal, is 77.1 mV m/N, along (x, y, z) = (0.57, 0.57, 0.59). The largest shear coefficient of any cut is 20.3 pC/N in size, with the field along a, and the shear in the plane normal to the field. The crystal isn't polar, so an equal pressure on all sides gives no polarisation.", "For comparison, the crystal was relaxed again and calculated wholly in PBEsol, with a U of 3.5 eV on Fe. Its volume there is 1.4% smaller. That gives a largest longitudinal e of 0.61 C/m² and d of 8.8 pC/N. That relaxation, and any run in PBEsol with phonons or Berry phases, count in this record's times, but not in its values.", "The remaining notes are on the crystal's structure and ground state.", "The lowest calculated mixture of competing phases rests on the fitted energy of Fe, with which that metal's compounds are usually off by 0.1 eV for each of its atoms, and seldom by over 0.3. Alloys and other metal-rich compounds of Fe are left out in r²SCAN+U, and one of them might lower the mixture."]}, "run_times": {"this_property": ["r²SCAN+U finite-difference Γ-point phonons with their ground state (16 atoms, 72 k-points, spin-polarised): 8.0 min on 16 vCPUs (AMD EPYC).", "r²SCAN+U single point with Berry-phase polarisation, 4 runs (16 atoms, spin-polarised): from 66 s to 1.7 min (both of those: 100 k-points) on 4 vCPUs (AMD EPYC), summing to 5.6 min.", "r²SCAN+U single point with Berry-phase polarisation, 11 runs (16 atoms, spin-polarised): from 44 s (100 k-points) to 2.8 min (180 k-points) on 16 vCPUs (AMD EPYC), summing to 20 min.", "HSE06 single point (16 atoms, 36 k-points, spin-polarised): 1.9 min on 16 vCPUs (AMD EPYC).", "HSE06 DFPT permittivity and Born charges with their ground state (16 atoms, 36 k-points, 144-point k-mesh for the field's response in a reduced basis, 18-point k-mesh for the exact exchange in that response, spin-polarised): 50 min on 32 vCPUs (AMD EPYC).", "PBEsol+U single point, 5 runs (16 atoms, spin-polarised): from 11 s (48 k-points) to 21 s (192 k-points) on 4 vCPUs (AMD EPYC), summing to 69 s.", "PBEsol+U search for the lowest filling of the orbitals, 2 runs (16 atoms, 3×3×3 k-mesh, spin-polarised, light settings): 6 s each on 4 vCPUs (AMD EPYC).", "PBEsol+U relaxation (16 atoms, 48 k-points, spin-polarised, 6 steps): 25 s on 4 vCPUs (AMD EPYC).", "PBEsol+U single point with band energies (16 atoms, 192 k-points, bands at 39 k-points, spin-polarised): 16 s on 16 vCPUs (AMD EPYC).", "PBEsol+U single point with band energies, 2 runs (16 atoms, 192 k-points, spin-polarised): 21 s (bands at 7 k-points) and 29 s (bands at 10 k-points) on 4 vCPUs (AMD EPYC).", "PBEsol+U DFPT Γ-point phonons, permittivity and Born charges with their ground state (16 atoms, 72 k-points, 576-point k-mesh for the field's response in a reduced basis, spin-polarised): 7.5 min on 16 vCPUs (AMD EPYC).", "PBEsol+U single point with Berry-phase polarisation, 5 runs (16 atoms, 100 k-points, spin-polarised): 57 to 79 s each on 4 vCPUs (AMD EPYC), summing to 5.4 min.", "Together these used 38 vCPU-hours."]}}